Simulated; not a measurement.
{"formula": "K2PuSe3", "space_group": "C2/m", "property": "altermagnetism and spin splitting", "method": {"name": "r²SCAN+rVV10", "program": "dft", "known_error": "Its classing of a given order agreed with a second analysis for all 137 antiferromagnets in our tests, so it is as sure as the calculated order and structure."}, "notes": ["These values belong to the calculated collinear order, which may well not be the real one, and another order would have others.", "The values leave out spin–orbit coupling.", "The remaining notes are on the crystal's structure and ground state.", "A partly filled 5f shell has several states in r²SCAN, and a calculation can end in one that is up to 0.1 eV per atom above the lowest, with another gap and another ranking of the magnetic orders.", "The moments on plutonium are the spins alone, without the orbital moment, which opposes the spin and is usually as large or larger. The real moments on plutonium, and their order, may be quite different, or they may vanish. With five 5f electrons plutonium's real moment is about 1 μB at most, and with six it is zero, so a larger spin here doesn't mean a larger real moment.", "r²SCAN puts the filled 5f levels of plutonium too high and the empty ones too low, so the real gap may be much wider than r²SCAN's.", "With spin–orbit coupling a gap in r²SCAN+rVV10 is usually too narrow, so it needn't be nearer the real one than the gap without.", "r²SCAN+rVV10 can choose the wrong magnetic order, or give one to a crystal that really has none."], "caution": "The crystal's structure or ground state is in some doubt; see the notes after the results.", "values": {"is_altermagnet": false, "largest_spin_moment_within_a_sphere_μB": 4.23}, "structure": {"cell": {"a": 7.476, "b": 13.087, "c": 7.907, "beta": 108.95}, "sites": [["K", "2a", 0, 0, 0], ["K", "2d", 0, 0.5, 0.5], ["K", "4g", 0, 0.3462, 0], ["Pu", "4h", 0, 0.1678, 0.5], ["Se", "4i", 0.2, 0, 0.7067], ["Se", "8j", 0.2429, 0.1861, 0.2884]], "relaxed_in": "r²SCAN+rVV10", "starting_structure": "a calculated one from the Alexandria database"}, "ground_state": {"method": "r²SCAN+rVV10", "program": "dft", "energy_above_hull_meV_per_atom": 0, "magnetic_order": "antiferromagnetic", "kind_of_order_is_decided_in_this_method": false}, "notes_on_the_results": {"notes": ["In the calculated order, spins are parallel out to 7.54 Å, and opposed in all of the Pu–Pu pairs at 7.87 Å and in all at 7.91 Å. The real crystal's pattern can be another.", "It isn't an altermagnet, since a translation takes one spin's atoms to the other's, which makes the two spins' bands the same at every k-point. None of the orders that were searched is one.", "The remaining notes are on the crystal's structure and ground state.", "The magnetic order is undecided, since the lowest states are too close to rank with confidence.", "The ground state's band edges weren't searched for again with spin–orbit coupling, so its gap with that may be too wide."]}}